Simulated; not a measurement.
{"material": "amorphous La₀.₆Sc₀.₄O₁.₅ on SiGe", "family": "amorphous insulators on silicon, germanium and other cubic channels", "design": {"channel": "SiGe", "host": "La", "guest": "Sc", "share": 0.4, "nitrogen": 0}, "what": "one periodic stack of amorphous La₀.₆Sc₀.₄O₁.₅ and SiGe(001), with two interfaces", "formula": "La26Sc18Ge44O82Si44", "method": "A stack is periodic, with two abrupt interfaces on SiGe(001), and has no native oxide, interlayer, hydrogen or fixed charge. The insulator has just enough extra anions to take the electrons of the faces' cut bonds. The channel is an unstrained, ordered cell of eight atoms, and not a random alloy. The insulator was melted and quenched between the faces by the learned potential PET-MAD, with every mass set to 25 u, under restraints that keep the channel whole, its back bonds free of anions, the anions apart and the film unpolarised. Then r²SCAN relaxed it for up to about eight steps at one k-point, with the channel's inner planes held, and lined up the two sides by the potentials at their atoms. The insulator's edges are medians over 6 cells of the glass alone, which PET-MAD quenched and r²SCAN relaxed. They are from PBE0 with 1/ε∞ of exact exchange, in one snapshot of PET-MAD's zero-point and 300 K vibrations. The channel's edges are HSE06's at r²SCAN's lattice, with the valence edge raised as spin–orbit coupling raises r²SCAN's. The code is our DFT code, but for the channel's lattice and spin–orbit shift and the glass's ε∞, which are VASP's.", "check_against_measurements": {"summary": "This method failed its check, against internal photoemission from one group on 12 channels and photoemission from seven groups on silicon. Between channels, a change in the insulator's conduction edge over the channel's valence edge was 0.68 eV off (root mean square), where 0.5 was allowed and predicting no change gives 0.70. A change of insulator was 0.69 eV off for electrons, against 0.64, and 0.87 for holes, against 0.92. Without silica, both were about twice as far off as predicting no change. Against internal photoemission, the conduction edges of insulators other than silica lay 0.5 eV too low on silicon, on average, and 0.5 eV too high on germanium. Barriers for holes were 0.7 eV too high on average, and Al₂O₃'s and HfO₂'s on silicon 0.9 to 2.3 eV too high. Nine of the alloy channels weren't compared, SiGe among them. The channel's gap, which the barrier for electrons subtracts, is unchecked, as are the density, the permittivity and the bonds.", "properties": {}}, "caveats": ["The potential feels no long-range field, and it sets where the ions near the interface end up, and so the interface's dipole. Melting eight pairs again in r²SCAN moved their mean barriers by up to 0.7 eV, and the standard errors leave that out.", "A stack has a gap if r²SCAN gives it over 0.3 eV at its one k-point. The others are averaged in, and the mean is unsound if they are the majority.", "By our own rule, a cell is partly crystallised if its cations' strongest Bragg peak is over half a perfect crystal's. Glassy ones have 0.15 to 0.4 of it, and some lie between.", "The hybrid's gaps of these glasses can miss those of real films by about 2 eV either way. Silica's is 9.9 eV against a measured 8.9 (Afanas'ev and Stesmans, 2000)."], "this_stack": {"electron_barrier_ev": 2.383, "hole_barrier_ev": 2.107, "r2scan_gap_at_one_k_point_ev": 0.462}, "mean_of_all_stacks": {"electron_barrier_ev": 2.209, "hole_barrier_ev": 2.282, "percent_with_a_gap": 70.0}, "partly_crystallised": false, "strongest_bragg_peak_of_the_cations": 0.279, "mean_atom_of_the_channel_faces": {"bonds_to_insulator_anions": 2.0, "bonds_to_insulator_cations": 0.0, "bonds_along_the_face": 0.0, "share_with_under_four_bonds": 0.062}, "largest_force_left_ev_angstrom": 0.982, "quench_ps": 14.1, "structure_from_learned_potential": {"lattice_angstrom": [[11.106, 0.0, 0.0], [0.0, 11.106, 0.0], [0.0, 0.0, 31.295]], "sites_fractional": [["Si", 0.9934, 0.9785, 0.4465], ["Ge", 0.2733, 0.2763, 0.4451], ["Si", 0.0339, 0.521, 0.447], ["Ge", 0.2375, 0.7443, 0.4392], ["Si", 0.5431, 0.0163, 0.4482], ["Ge", 0.7416, 0.2388, 0.4459], ["Si", 0.4889, 0.4861, 0.4448], ["Ge", 0.7749, 0.778, 0.4433], ["Si", 0.1279, 0.3811, 0.4003], ["Ge", 0.3902, 0.1223, 0.4041], ["Si", 0.1164, 0.8767, 0.3967], ["Ge", 0.3876, 0.627, 0.3994], ["Si", 0.6228, 0.3746, 0.401], ["Ge", 0.8881, 0.1249, 0.4029], ["Si", 0.6326, 0.8846, 0.3985], ["Ge", 0.8867, 0.6233, 0.4026], ["Si", 0.0063, 0.252, 0.3569], ["Ge", 0.2509, 0.0052, 0.357], ["Si", 0.0014, 0.7472, 0.3542], ["Ge", 0.2514, 0.5052, 0.355], ["Si", 0.504, 0.2498, 0.356], ["Ge", 0.7557, 0.0088, 0.3549], ["Si", 0.509, 0.755, 0.3557], ["Ge", 0.7491, 0.5023, 0.3574], ["Si", 0.1223, 0.125, 0.3105], ["Ge", 0.3778, 0.375, 0.3105], ["Si", 0.1223, 0.625, 0.3105], ["Ge", 0.3778, 0.875, 0.3105], ["Si", 0.6223, 0.125, 0.3105], ["Ge", 0.8778, 0.375, 0.3105], ["Si", 0.6223, 0.625, 0.3105], ["Ge", 0.8778, 0.875, 0.3105], ["Si", 0.0027, 0.0, 0.2662], ["Ge", 0.2472, 0.25, 0.2662], ["Si", 0.0027, 0.5, 0.2662], ["Ge", 0.2472, 0.75, 0.2662], ["Si", 0.5027, 0.0, 0.2662], ["Ge", 0.7472, 0.25, 0.2662], ["Si", 0.5027, 0.5, 0.2662], ["Ge", 0.7472, 0.75, 0.2662], ["Si", 0.1223, 0.375, 0.2218], ["Ge", 0.3778, 0.125, 0.2218], ["Si", 0.1223, 0.875, 0.2218], ["Ge", 0.3778, 0.625, 0.2218], ["Si", 0.6223, 0.375, 0.2218], ["Ge", 0.8778, 0.125, 0.2218], ["Si", 0.6223, 0.875, 0.2218], ["Ge", 0.8778, 0.625, 0.2218], ["Si", 0.0027, 0.25, 0.1774], ["Ge", 0.2472, 0.0, 0.1774], ["Si", 0.0027, 0.75, 0.1774], ["Ge", 0.2472, 0.5, 0.1774], ["Si", 0.5027, 0.25, 0.1774], ["Ge", 0.7472, 0.0, 0.1774], ["Si", 0.5027, 0.75, 0.1774], ["Ge", 0.7472, 0.5, 0.1774], ["Si", 0.1223, 0.125, 0.1331], ["Ge", 0.3778, 0.375, 0.1331], ["Si", 0.1223, 0.625, 0.1331], ["Ge", 0.3778, 0.875, 0.1331], ["Si", 0.6223, 0.125, 0.1331], ["Ge", 0.8778, 0.375, 0.1331], ["Si", 0.6223, 0.625, 0.1331], ["Ge", 0.8778, 0.875, 0.1331], ["Si", 0.0029, 0.0025, 0.0879], ["Ge", 0.2443, 0.2507, 0.0885], ["Si", 0.0096, 0.4955, 0.087], ["Ge", 0.2465, 0.7512, 0.0857], ["Si", 0.4991, 0.0031, 0.0885], ["Ge", 0.7509, 0.2479, 0.0859], ["Si", 0.5067, 0.4968, 0.0893], ["Ge", 0.7526, 0.7456, 0.0891], ["Si", 0.118, 0.3621, 0.0405], ["Ge", 0.3662, 0.1203, 0.0438], ["Si", 0.1232, 0.8867, 0.041], ["Ge", 0.3861, 0.6214, 0.0449], ["Si", 0.6197, 0.3707, 0.0423], ["Ge", 0.8932, 0.1332, 0.0398], ["Si", 0.6225, 0.8736, 0.0481], ["Ge", 0.892, 0.6281, 0.0436], ["Si", 0.0097, 0.2259, 0.9782], ["Ge", 0.2385, 0.0102, 0.9898], ["Si", 0.9887, 0.7759, 0.9964], ["Ge", 0.2782, 0.4739, 0.0013], ["Si", 0.4785, 0.255, 0.0], ["Ge", 0.7632, 0.9807, 0.0027], ["Si", 0.527, 0.7327, 0.003], ["Ge", 0.7388, 0.5206, 0.0022], ["O", 0.6813, 0.0145, 0.5902], ["Sc", 0.1592, 0.1391, 0.8972], ["Sc", 0.1251, 0.4663, 0.7259], ["O", 0.8896, 0.3874, 0.5709], ["La", 0.9462, 0.3102, 0.8094], ["O", 0.914, 0.1022, 0.553], ["O", 0.0757, 0.5571, 0.6655], ["O", 0.4037, 0.0323, 0.6416], ["O", 0.9208, 0.6847, 0.5599], ["O", 0.1311, 0.6288, 0.4594], ["O", 0.7946, 0.689, 0.8584], ["O", 0.2286, 0.7623, 0.791], ["O", 0.3274, 0.6065, 0.5614], ["La", 0.2659, 0.2093, 0.643], ["La", 0.3133, 0.9421, 0.8187], ["Sc", 0.0513, 0.8006, 0.7838], ["La", 0.8143, 0.8702, 0.551], ["O", 0.2317, 0.3137, 0.8907], ["Sc", 0.7195, 0.8462, 0.8229], ["Sc", 0.1429, 0.7886, 0.8984], ["O", 0.2789, 0.5923, 0.7319], ["Sc", 0.9491, 0.6071, 0.8425], ["O", 0.6495, 0.7323, 0.5764], ["O", 0.7902, 0.4977, 0.95], ["O", 0.5951, 0.1028, 0.8729], ["O", 0.1316, 0.001, 0.653], ["O", 0.8881, 0.1943, 0.9483], ["La", 0.4165, 0.64, 0.8929], ["O", 0.8888, 0.8872, 0.4665], ["O", 0.5297, 0.2239, 0.7202], ["La", 0.7096, 0.3069, 0.7151], ["La", 0.6741, 0.69, 0.648], ["La", 0.7207, 0.2279, 0.5674], ["O", 0.8676, 0.8579, 0.985], ["O", 0.5387, 0.5454, 0.4881], ["O", 0.4866, 0.9437, 0.4875], ["O", 0.6378, 0.1199, 0.4644], ["O", 0.7754, 0.217, 0.6435], ["O", 0.2317, 0.2407, 0.4983], ["La", 0.0168, 0.2659, 0.5292], ["La", 0.4417, 0.2841, 0.8934], ["La", 0.4838, 0.0166, 0.7147], ["O", 0.0427, 0.7331, 0.9512], ["O", 0.0157, 0.1582, 0.8559], ["O", 0.5232, 0.1833, 0.9582], ["La", 0.4849, 0.7348, 0.5285], ["Sc", 0.7582, 0.1117, 0.9019], ["La", 0.0224, 0.7729, 0.6526], ["O", 0.0311, 0.6174, 0.7802], ["O", 0.1239, 0.1339, 0.9673], ["O", 0.6963, 0.9892, 0.9505], ["O", 0.8467, 0.4884, 0.8086], ["O", 0.9836, 0.4556, 0.877], ["O", 0.59, 0.8206, 0.8747], ["O", 0.3499, 0.3761, 0.6107], ["O", 0.5002, 0.1829, 0.5595], ["Sc", 0.9834, 0.9773, 0.8463], ["Sc", 0.7788, 0.0317, 0.6498], ["O", 0.397, 0.8941, 0.5681], ["O", 0.886, 0.8843, 0.7897], ["La", 0.4333, 0.3872, 0.5461], ["O", 0.659, 0.923, 0.6813], ["O", 0.8149, 0.9612, 0.8719], ["O", 0.4319, 0.0864, 0.7876], ["O", 0.5043, 0.2972, 0.8205], ["Sc", 0.8744, 0.3691, 0.919], ["O", 0.4154, 0.5831, 0.817], ["La", 0.8365, 0.5823, 0.7397], ["Sc", 0.2582, 0.768, 0.7228], ["Sc", 0.2688, 0.9117, 0.6168], ["La", 0.1341, 0.6786, 0.5408], ["O", 0.0782, 0.0343, 0.4825], ["O", 0.6577, 0.9794, 0.7797], ["O", 0.2529, 0.7659, 0.6563], ["O", 0.1048, 0.9636, 0.8941], ["O", 0.026, 0.7805, 0.8503], ["O", 0.0392, 0.3551, 0.9538], ["Sc", 0.1469, 0.4567, 0.9084], ["Sc", 0.0428, 0.0453, 0.5974], ["O", 0.0653, 0.2324, 0.6118], ["Sc", 0.7764, 0.8984, 0.7346], ["O", 0.1225, 0.8484, 0.5809], ["O", 0.1824, 0.4071, 0.7849], ["O", 0.2188, 0.0717, 0.576], ["O", 0.8687, 0.0383, 0.7069], ["La", 0.279, 0.017, 0.5116], ["O", 0.0897, 0.8402, 0.7211], ["O", 0.8443, 0.7553, 0.6951], ["O", 0.2431, 0.3699, 0.6935], ["O", 0.1936, 0.6, 0.8691], ["O", 0.6397, 0.6465, 0.9866], ["O", 0.7951, 0.2984, 0.4943], ["O", 0.9922, 0.4735, 0.4931], ["O", 0.9592, 0.3755, 0.7275], ["La", 0.4737, 0.9713, 0.9189], ["O", 0.477, 0.7854, 0.9587], ["O", 0.3866, 0.3604, 0.9823], ["O", 0.7163, 0.7375, 0.4935], ["O", 0.2703, 0.1272, 0.7187], ["O", 0.4062, 0.8442, 0.7435], ["O", 0.7727, 0.2871, 0.8764], ["O", 0.6924, 0.7388, 0.769], ["La", 0.3166, 0.5503, 0.6491], ["O", 0.2679, 0.7967, 0.492], ["Sc", 0.6025, 0.1386, 0.8084], ["La", 0.0772, 0.0526, 0.7233], ["La", 0.7466, 0.7711, 0.9207], ["Sc", 0.2359, 0.5812, 0.8043], ["O", 0.6309, 0.4228, 0.5623], ["La", 0.9408, 0.3897, 0.6428], ["Sc", 0.5044, 0.0279, 0.5889], ["O", 0.3857, 0.3893, 0.4613], ["O", 0.4999, 0.6279, 0.6757], ["O", 0.319, 0.8274, 0.8851], ["O", 0.6431, 0.4833, 0.7533], ["O", 0.9013, 0.9273, 0.6185], ["O", 0.532, 0.4721, 0.8918], ["La", 0.6505, 0.4427, 0.8301], ["La", 0.3555, 0.2793, 0.7613], ["O", 0.7784, 0.5067, 0.6701], ["La", 0.7824, 0.5326, 0.5302], ["La", 0.5078, 0.647, 0.7527], ["O", 0.3276, 0.0893, 0.8817], ["O", 0.1139, 0.9853, 0.7956], ["O", 0.2586, 0.5417, 0.9506], ["O", 0.7469, 0.2477, 0.7865]]}, "structure_after_r2scan": {"lattice_angstrom": [[11.106, 0.0, 0.0], [0.0, 11.106, 0.0], [0.0, 0.0, 31.295]], "sites_fractional": [["Si", 0.987, 0.9795, 0.4437], ["Ge", 0.2685, 0.2745, 0.4448], ["Si", 0.0241, 0.5202, 0.4449], ["Ge", 0.231, 0.7396, 0.4384], ["Si", 0.5304, 0.0133, 0.4462], ["Ge", 0.7316, 0.2307, 0.4435], ["Si", 0.4849, 0.4829, 0.4445], ["Ge", 0.7733, 0.7768, 0.4429], ["Si", 0.1228, 0.3781, 0.4002], ["Ge", 0.3835, 0.1235, 0.4032], ["Si", 0.1145, 0.8746, 0.3962], ["Ge", 0.3841, 0.6261, 0.3999], ["Si", 0.6187, 0.3728, 0.4004], ["Ge", 0.8806, 0.123, 0.4005], ["Si", 0.6281, 0.8804, 0.3988], ["Ge", 0.8817, 0.6251, 0.4011], ["Si", 0.0032, 0.25, 0.3558], ["Ge", 0.2489, 0.0028, 0.3563], ["Si", 0.9998, 0.7464, 0.3533], ["Ge", 0.2491, 0.5026, 0.3551], ["Si", 0.5009, 0.2484, 0.3552], ["Ge", 0.7505, 0.0036, 0.3539], ["Si", 0.506, 0.7524, 0.3554], ["Ge", 0.7468, 0.5, 0.3567], ["Si", 0.1223, 0.125, 0.3105], ["Ge", 0.3778, 0.375, 0.3105], ["Si", 0.1223, 0.625, 0.3105], ["Ge", 0.3778, 0.875, 0.3105], ["Si", 0.6223, 0.125, 0.3105], ["Ge", 0.8778, 0.375, 0.3105], ["Si", 0.6223, 0.625, 0.3105], ["Ge", 0.8778, 0.875, 0.3105], ["Si", 0.0027, 0.0, 0.2662], ["Ge", 0.2472, 0.25, 0.2662], ["Si", 0.0027, 0.5, 0.2662], ["Ge", 0.2472, 0.75, 0.2662], ["Si", 0.5027, 0.0, 0.2662], ["Ge", 0.7472, 0.25, 0.2662], ["Si", 0.5027, 0.5, 0.2662], ["Ge", 0.7472, 0.75, 0.2662], ["Si", 0.1223, 0.375, 0.2218], ["Ge", 0.3778, 0.125, 0.2218], ["Si", 0.1223, 0.875, 0.2218], ["Ge", 0.3778, 0.625, 0.2218], ["Si", 0.6223, 0.375, 0.2218], ["Ge", 0.8778, 0.125, 0.2218], ["Si", 0.6223, 0.875, 0.2218], ["Ge", 0.8778, 0.625, 0.2218], ["Si", 0.0027, 0.25, 0.1774], ["Ge", 0.2472, 0.0, 0.1774], ["Si", 0.0027, 0.75, 0.1774], ["Ge", 0.2472, 0.5, 0.1774], ["Si", 0.5027, 0.25, 0.1774], ["Ge", 0.7472, 0.0, 0.1774], ["Si", 0.5027, 0.75, 0.1774], ["Ge", 0.7472, 0.5, 0.1774], ["Si", 0.1223, 0.125, 0.1331], ["Ge", 0.3778, 0.375, 0.1331], ["Si", 0.1223, 0.625, 0.1331], ["Ge", 0.3778, 0.875, 0.1331], ["Si", 0.6223, 0.125, 0.1331], ["Ge", 0.8778, 0.375, 0.1331], ["Si", 0.6223, 0.625, 0.1331], ["Ge", 0.8778, 0.875, 0.1331], ["Si", 0.0031, 0.9995, 0.0883], ["Ge", 0.2395, 0.2493, 0.0862], ["Si", 0.0021, 0.5009, 0.0869], ["Ge", 0.2443, 0.7521, 0.0867], ["Si", 0.4967, 0.0046, 0.0888], ["Ge", 0.7489, 0.2488, 0.0862], ["Si", 0.5058, 0.496, 0.0894], ["Ge", 0.7501, 0.7475, 0.0893], ["Si", 0.1272, 0.387, 0.0407], ["Ge", 0.3634, 0.117, 0.0427], ["Si", 0.1214, 0.8827, 0.0414], ["Ge", 0.3866, 0.6262, 0.0469], ["Si", 0.6157, 0.3683, 0.0419], ["Ge", 0.8866, 0.1265, 0.0414], ["Si", 0.6199, 0.8758, 0.0482], ["Ge", 0.8849, 0.6295, 0.0424], ["Si", 0.9932, 0.2061, 0.9801], ["Ge", 0.2329, 0.0042, 0.9889], ["Si", 0.986, 0.7744, 0.9967], ["Ge", 0.2867, 0.483, 0.0006], ["Si", 0.4742, 0.2541, 0.9996], ["Ge", 0.7609, 0.9763, 0.0024], ["Si", 0.524, 0.736, 0.0034], ["Ge", 0.7306, 0.5197, 0.0031], ["O", 0.671, 0.0006, 0.5885], ["Sc", 0.1405, 0.1289, 0.8966], ["Sc", 0.1074, 0.4551, 0.728], ["O", 0.888, 0.3692, 0.5698], ["La", 0.9206, 0.2911, 0.8066], ["O", 0.9093, 0.0976, 0.5537], ["O", 0.0559, 0.5425, 0.669], ["O", 0.3882, 0.0146, 0.6421], ["O", 0.9145, 0.6756, 0.5675], ["O", 0.1263, 0.6224, 0.4576], ["O", 0.7808, 0.6784, 0.859], ["O", 0.2114, 0.7516, 0.7906], ["O", 0.3249, 0.5991, 0.5566], ["La", 0.2584, 0.1974, 0.6452], ["La", 0.2924, 0.9362, 0.8152], ["Sc", 0.0339, 0.7874, 0.7833], ["La", 0.8104, 0.8621, 0.5521], ["O", 0.2076, 0.3057, 0.8992], ["Sc", 0.7053, 0.8348, 0.822], ["Sc", 0.1322, 0.7802, 0.8977], ["O", 0.264, 0.5816, 0.733], ["Sc", 0.9351, 0.5941, 0.8439], ["O", 0.6445, 0.7118, 0.5743], ["O", 0.7758, 0.4927, 0.9505], ["O", 0.5823, 0.0946, 0.873], ["O", 0.1198, 0.9659, 0.6525], ["O", 0.8878, 0.184, 0.9441], ["La", 0.4099, 0.6371, 0.891], ["O", 0.8862, 0.8866, 0.4647], ["O", 0.4961, 0.2235, 0.7114], ["La", 0.68, 0.3017, 0.7116], ["La", 0.6596, 0.6725, 0.6471], ["La", 0.7111, 0.2184, 0.5676], ["O", 0.8674, 0.8583, 0.984], ["O", 0.5385, 0.5407, 0.4874], ["O", 0.4698, 0.9431, 0.4853], ["O", 0.6292, 0.1133, 0.4625], ["O", 0.7525, 0.204, 0.6432], ["O", 0.2263, 0.2378, 0.4976], ["La", 0.9971, 0.2527, 0.5187], ["La", 0.4212, 0.2765, 0.8932], ["La", 0.4685, 0.0066, 0.7145], ["O", 0.0398, 0.7237, 0.9525], ["O", 0.9991, 0.146, 0.8547], ["O", 0.5137, 0.1824, 0.9573], ["La", 0.4763, 0.7286, 0.5273], ["Sc", 0.7467, 0.1035, 0.9006], ["La", 0.0047, 0.7555, 0.6501], ["O", 0.017, 0.6031, 0.7814], ["O", 0.1137, 0.124, 0.9696], ["O", 0.6926, 0.9889, 0.951], ["O", 0.8339, 0.4744, 0.811], ["O", 0.9718, 0.4538, 0.8848], ["O", 0.5763, 0.8107, 0.8752], ["O", 0.3161, 0.3684, 0.6073], ["O", 0.4863, 0.1752, 0.5622], ["Sc", 0.9685, 0.9637, 0.8457], ["Sc", 0.7626, 0.0191, 0.6496], ["O", 0.3869, 0.8889, 0.567], ["O", 0.8688, 0.87, 0.7897], ["La", 0.4213, 0.3788, 0.5466], ["O", 0.6414, 0.9112, 0.6806], ["O", 0.799, 0.9503, 0.8711], ["O", 0.42, 0.0781, 0.7859], ["O", 0.4859, 0.2866, 0.8211], ["Sc", 0.8586, 0.3612, 0.9208], ["O", 0.4043, 0.5762, 0.8164], ["La", 0.8225, 0.5693, 0.7401], ["Sc", 0.2376, 0.7557, 0.7215], ["Sc", 0.2563, 0.8938, 0.617], ["La", 0.1309, 0.6677, 0.5399], ["O", 0.0669, 0.045, 0.4793], ["O", 0.6416, 0.9672, 0.7797], ["O", 0.2361, 0.7442, 0.6543], ["O", 0.0877, 0.9535, 0.8946], ["O", 0.0117, 0.7686, 0.8508], ["O", 0.0242, 0.3499, 0.9755], ["Sc", 0.1368, 0.459, 0.9119], ["Sc", 0.0303, 0.0436, 0.6011], ["O", 0.0443, 0.2, 0.6331], ["Sc", 0.758, 0.8835, 0.7337], ["O", 0.1214, 0.8426, 0.5742], ["O", 0.1708, 0.3973, 0.7864], ["O", 0.2001, 0.0755, 0.5781], ["O", 0.8488, 0.0242, 0.7068], ["La", 0.263, 0.0088, 0.5148], ["O", 0.0678, 0.8201, 0.7205], ["O", 0.8252, 0.74, 0.6936], ["O", 0.2301, 0.3612, 0.6954], ["O", 0.1847, 0.5897, 0.87], ["O", 0.6358, 0.6488, 0.988], ["O", 0.7897, 0.2835, 0.4923], ["O", 0.9761, 0.4746, 0.4907], ["O", 0.9428, 0.3636, 0.7296], ["La", 0.4579, 0.9632, 0.9156], ["O", 0.4693, 0.7841, 0.9594], ["O", 0.3797, 0.3592, 0.9832], ["O", 0.7203, 0.7317, 0.493], ["O", 0.2498, 0.1133, 0.7201], ["O", 0.3853, 0.8351, 0.7415], ["O", 0.7608, 0.282, 0.8773], ["O", 0.6774, 0.7265, 0.7687], ["La", 0.2992, 0.5335, 0.6518], ["O", 0.2595, 0.7916, 0.491], ["Sc", 0.5857, 0.1269, 0.8088], ["La", 0.057, 0.0375, 0.7194], ["La", 0.7372, 0.768, 0.92], ["Sc", 0.2236, 0.5718, 0.8044], ["O", 0.6218, 0.4111, 0.5629], ["La", 0.9292, 0.3735, 0.6443], ["Sc", 0.4935, 0.0188, 0.5904], ["O", 0.3809, 0.387, 0.4608], ["O", 0.485, 0.61, 0.6751], ["O", 0.307, 0.8237, 0.8834], ["O", 0.6258, 0.4739, 0.7534], ["O", 0.8899, 0.9191, 0.6188], ["O", 0.5139, 0.4626, 0.8919], ["La", 0.632, 0.4334, 0.8296], ["La", 0.338, 0.2706, 0.7605], ["O", 0.7597, 0.488, 0.6707], ["La", 0.7741, 0.5302, 0.5347], ["La", 0.4912, 0.6387, 0.7513], ["O", 0.3082, 0.0845, 0.8789], ["O", 0.0935, 0.9718, 0.7943], ["O", 0.2591, 0.5461, 0.9505], ["O", 0.7233, 0.2359, 0.7849]]}, "definitions": "The barrier for holes is the channel's valence edge less the insulator's, and that for electrons is the insulator's conduction edge less the channel's. By our own rule, the glass's valence edge passes over one filled level for every 20 anions, which in oxides usually puts it 0.2 to 0.7 eV under the highest, and with nitrogen can put it further. Its conduction edge passes over up to as many empty levels that are spread over fewer than ten atoms.", "run_times": ["r²SCAN and HSE06 on the channel's crystal in our DFT code (8 atoms): 40 s on 16 vCPUs (AMD EPYC).", "melt, quench and vibrations of the glass with PET-MAD, 6 runs (100 atoms): 939 to 1,345 s each on 4 vCPUs (Intel Xeon).", "r²SCAN relaxation of the glass in our DFT code, 6 runs (100 atoms): 107 to 653 s each on 16 vCPUs (AMD EPYC, Intel Xeon).", "levels of the glass in our DFT code, once with HSE06 and twice with dielectric-dependent PBE0, 6 runs (100 atoms): 253 to 316 s each on 16 vCPUs (AMD EPYC).", "melt and quench of the insulator on the channel with PET-MAD, 10 runs (214 atoms): 508 to 1,032 s each on 16 vCPUs (AMD EPYC, Intel Xeon).", "r²SCAN relaxation of the stack in our DFT code, 10 runs (214 atoms): 209 to 1,281 s each on 16 vCPUs (AMD EPYC, Intel Xeon)."]}